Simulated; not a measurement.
{"formula": "BaRhZn2", "space_group": "Cmcm", "property": "plasma frequency and Fermi velocity", "method": {"name": "r²SCAN", "program": "The DFT code and BoltzTraP2 26.3.1", "known_error": "In our tests on 28 metals, its plasma frequencies missed the measured ones by 13% in the median and were mostly too high, most of all in the magnets Fe and FeSn, at 1.7 and 2.6 times the measured."}, "notes": ["BoltzTraP2 interpolated the bands from 509 irreducible k-points. The sums over the Fermi surface are at 300 K, without spin–orbit coupling. The plasma frequency is Drude's, unscreened. All electrons are taken to have one mean free path λ, which isn't calculated. Correlations that make electrons heavier are left out."], "structure": {"cell": {"a": 4.232, "b": 11.602, "c": 7.432}, "sites": [["Ba", "4c", 0, 0.0497, 0.25], ["Rh", "4c", 0, 0.7873, 0.25], ["Zn", "8f", 0, 0.3102, 0.0628]], "relaxed_in": "r²SCAN", "starting_structure": "a calculated one from the Alexandria database"}, "values": {"plasma_frequency_eV": 3.93, "rms_fermi_velocity_1e5_m_per_s": 4.55, "resistivity_times_mean_free_path_1e-16_ohm_m2": 16.2, "lowest_plasma_frequency_eV": 2.56, "highest_plasma_frequency_eV": 4.67, "resistivity_times_mean_free_path_along_best_axis_1e-16_ohm_m2": 12.4, "resistivity_times_mean_free_path_along_worst_axis_1e-16_ohm_m2": 32.3}, "ground_state": {"method": "r²SCAN", "program": "dft", "energy_above_hull_meV_per_atom": 12, "magnetic_order": "none"}, "notes_on_the_results": {"notes": ["The plasma frequency is 4.67 eV along c, 4.22 along a and 2.56 along b, with a root mean square of 3.93. On their own k-mesh, these sums have 0.65 states per eV and atom at the Fermi level.", "The resistivity times λ is 12.4 × 10⁻¹⁶ Ω m² along c, 13.6 along a and 32.3 along b, with a harmonic mean of 16.2."]}, "run_times": {"this_property": ["r²SCAN single point with band energies (8 atoms, 240 k-points, bands at 83 k-points): 63 s on 4 vCPUs (Intel Xeon).", "r²SCAN single point with band energies, 4 runs (8 atoms, 240 k-points): from 12 s (bands at 204 k-points) to 15 s (bands at 509 k-points) on 16 vCPUs, summing to 52 s.", "BoltzTraP2, band interpolation and Boltzmann transport, 3 runs (8 atoms, 6 bands): from 4 s (83 irreducible k-points) to 5 s (509 irreducible k-points) on 4 vCPUs (AMD EPYC), summing to 13 s.", "Together these used 19 vCPU-minutes."]}}